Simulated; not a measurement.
{"formula": "CaC2O4·H2O", "space_group": "P2_1/c", "property": "relaxed structure and formation energy", "method": {"name": "r²SCAN+rVV10", "program": "dft", "known_error": "On molecular and organic crystals with hydrogen in our tests, none with a Hubbard U, it put 14 formation energies 0.1 eV per atom below their measured enthalpies, and made volumes 5% too small, on average. Its competing phases and elements may have used any of our builds. Put on one zero, their energies agreed within 0.13 meV per atom in nine of ten, but about one magnetic run in fifty ended in another state."}, "notes": ["A learned potential took the relaxation's first steps, and DFT finished it. No distortion of lower symmetry was looked for, except any that an order of spins or orbitals brings, so the crystal may be unstable against one.", "The hull is built from a list of measured and predicted phases of these elements, in the same method. Most of those were relaxed by a learned potential and then loosely by DFT, which in a few left the potential's cell as it was.", "The formation energy leaves out zero-point energy, which matters with so much hydrogen.", "A label such as Ca1 counts that element's sites, in the structure's order.", "The formation energy is relative to fcc Ca, H₂ molecules, graphite and O₂ molecules.", "The gap in r²SCAN+rVV10 is typically 20 to 30% too narrow, by our tests."], "caution": "Some of these results are doubtful; see the notes after them.", "structure": {"cell": {"a": 6.237, "b": 14.452, "c": 10.051, "beta": 109.91}, "sites": [["Ca", "4e", 0.0129, 0.1229, 0.0655], ["Ca", "4e", 0.0474, 0.1235, 0.4495], ["H", "4e", 0.3838, 0.7233, 0.5886], ["H", "4e", 0.4634, 0.6183, 0.932], ["H", "4e", 0.4944, 0.1219, 0.7141], ["H", "4e", 0.4811, 0.6328, 0.5471], ["C", "4e", -0.0027, 0.5726, 0.7487], ["C", "4e", 0.0326, 0.1802, 0.7581], ["C", "4e", 0.4383, 0.6164, 0.3113], ["C", "4e", 0.4918, 0.1268, 0.3211], ["O", "4e", 0.0094, 0.5342, 0.6396], ["O", "4e", 0.0071, 0.5341, 0.8623], ["O", "4e", 0.0431, 0.2191, 0.649], ["O", "4e", 0.043, 0.2184, 0.8724], ["O", "4e", 0.2301, 0.6237, 0.2931], ["O", "4e", 0.2851, 0.119, 0.3049], ["O", "4e", 0.3502, 0.6466, 0.0655], ["O", "4e", 0.3846, 0.6564, 0.6006], ["O", "4e", 0.403, 0.1043, 0.0732], ["O", "4e", 0.4269, 0.1033, 0.615]], "relaxed_in": "r²SCAN+rVV10", "before_relaxation": {"source": "a measured one from the Crystallography Open Database", "space_group": "P2_1/c", "cell": {"a": 6.316, "b": 14.541, "c": 10.116, "beta": 109}, "sites": [["Ca", "4e", 0.0049, 0.1235, 0.0644], ["Ca", "4e", 0.0336, 0.1242, 0.4456], ["H", "4e", 0.3956, 0.7181, 0.5941], ["H", "4e", 0.4783, 0.6229, 0.9364], ["H", "4e", 0.4787, 0.1234, 0.7074], ["H", "4e", 0.4886, 0.6304, 0.5496], ["C", "4e", 0.0011, 0.5725, 0.7494], ["C", "4e", 0.0174, 0.1799, 0.755], ["C", "4e", 0.4485, 0.6174, 0.313], ["C", "4e", 0.482, 0.127, 0.3189], ["O", "4e", 0.008, 0.5343, 0.64], ["O", "4e", 0.0082, 0.5345, 0.8616], ["O", "4e", 0.0218, 0.2183, 0.6454], ["O", "4e", 0.0264, 0.2175, 0.8679], ["O", "4e", 0.2426, 0.622, 0.2956], ["O", "4e", 0.2774, 0.1221, 0.3025], ["O", "4e", 0.3613, 0.6425, 0.0692], ["O", "4e", 0.392, 0.6536, 0.6022], ["O", "4e", 0.394, 0.1066, 0.0737], ["O", "4e", 0.4105, 0.113, 0.609]]}}, "values": {"formation_energy_eV_per_atom": -1.736, "energy_above_hull_meV_per_atom": 36, "cohesive_energy_eV_per_atom": 5.39, "band_gap_eV": 3.98, "gap_is_direct": false, "least_direct_gap_eV": 3.99, "density_g_per_cm3": 2.28, "volume_Å3_per_atom": 10.65, "magnetic_order": "none", "dimensions_of_bonding": 3, "is_polar": false, "nearest_neighbours_Å": {"H–O": 0.97, "C–O": 1.25, "Ca–O": 2.39}, "neighbours": {"Ca1 and Ca2": "8 O at 2.39 to 2.52 Å [CaO₈ triangular dodecahedron]", "H1, H2 and H3": "1 O at 0.97 to 0.98 Å, facing 1 O at 1.76 to 1.90 Å (O–H···O 161 to 179°)", "H4": "1 O at 0.99 Å, facing 1 O at 1.66 Å (O–H···O 167°)", "C1, C2, C3 and C4": "2 O at 1.25 to 1.26 Å (126 to 127° apart) and 1 C at 1.54 to 1.56 Å", "O1, O2, O3, O4, O5 and O6": "1 C at 1.25 to 1.26 Å and 2 Ca at 2.39 to 2.46 Å", "O7 and O9": "1 C at 1.26 Å and 1 Ca at 2.42 to 2.46 Å", "O8 and O10": "2 H at 0.97 to 0.99 Å (105 to 108° apart) and 1 Ca at 2.40 to 2.52 Å"}, "shortest_distances_of_other_pairs_Å": {"Ca–Ca": 3.77}, "lowest_mixture_of_other_formulas": [{"formula": "CaCO3", "space_group": "Pnma", "share_of_atoms": 0.417, "formation_energy_eV_per_atom": -2.484, "structure_is_from": "the Materials Project"}, {"formula": "CaCO3·6H2O", "space_group": "C2/c", "share_of_atoms": 0.383, "formation_energy_eV_per_atom": -1.38, "structure_is_from": "the Materials Project"}, {"formula": "CO2", "space_group": "Pa-3", "share_of_atoms": 0.15, "formation_energy_eV_per_atom": -1.384, "structure_is_from": "the Materials Project"}, {"formula": "C", "share_of_atoms": 0.05}], "energy_above_that_mixture_meV_per_atom": 36}, "measured": ["Measured at 293 K: a = 6.316 Å, b = 14.541 Å, c = 10.116 Å and β = 109.00° (Daudon et al., Journal of Applied Crystallography, 2009; COD 2300210). The relaxed volume is 3.0% smaller. In the measured cell, the relaxed fractional coordinates put every atom within 0.18 Å of its measured place.", "Measured: density 2.22 g/cm³ (whewellite, X-ray density).", "Measured: volume 10.98 Å³/atom (293 K, diffraction)."], "notes_on_the_results": {"notes": ["Through its 8 O, each Ca shares edges with 3 Ca. That count leaves out C.", "Another structure of this formula, in space group C2/m, lies 35 meV per atom above the crystal.", "Not all of this formula's structures in our list were calculated, and another may lie nearer to the crystal in energy than the one that is 35 meV per atom higher.", "The relaxed crystal is itself among the listed phases, one from the Materials Project, and the Materials Project or the COD lists a sample in its space group.", "No moments survive from a start with parallel spins.", "The band gap is indirect, from the zone-boundary point k = (0.5, 0, −0.5) to the zone-boundary point k = (0.5, 0, 0). The least direct gap lies at the zone-boundary point k = (0.5, 0, 0). Here k is in the reciprocal axes of the conventional cell."]}, "run_times": {"relaxation_and_ground_state": ["The learned potential PET-MAD, first guess at the structure, which DFT may not use (80 atoms): 27 s on 4 vCPUs (Intel Xeon).", "r²SCAN+rVV10 single point, 2 runs (80 atoms): 18 s (48 k-points) and 22 s (12 k-points, spin-polarised) on 16 vCPUs (AMD EPYC).", "r²SCAN+rVV10 relaxation (80 atoms, 12 k-points, 7 steps): 28 s on 16 vCPUs (AMD EPYC).", "r²SCAN+rVV10 single point with band energies, 2 runs (80 atoms, 12 k-points): 30 s (bands at 21 k-points) and 34 s (bands at 46 k-points) on 16 vCPUs (AMD EPYC).", "Together these used 37 vCPU-minutes."]}}